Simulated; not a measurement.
{"formula": "Ge2VO6", "space_group": "C2/c", "property": "electric field gradients and quadrupole couplings", "method": {"name": "r²SCAN+U (U = 1 eV on V)", "program": "dft", "known_error": "In our tests on 74 crystals, none a known magnet or with a U, 83 quadrupole couplings lay typically 10% from the measured ones, but small ones can be far off, and in four salts with nearly degenerate d orbitals Fe's Mössbauer splittings were mostly 1.6 to 3 times too large."}, "notes": ["The gradients are for atoms at rest. Vzz is the tensor's principal value of largest size. A coupling is the size of eQVzz/h, for the isotope's tabulated quadrupole moment Q (Stone, IAEA, INDC(NDS)-0833, 2021). A site's number counts its element's sites in the structure's order.", "The gradients are those of the magnetic state, whose order, uneven filling of the orbitals or slight distortion can give a site a gradient or an asymmetry that the structure's symmetry forbids. Where it makes a site's atoms differ, the largest is given. An NQR line leaves out the hyperfine field of that order, which would split it.", "The remaining notes are on the crystal's structure and ground state.", "r²SCAN+U can choose the wrong magnetic order, or give one to a crystal that really has none.", "A U can give moments to a compound with one d electron that really has none, as it does the metal SrVO₃, and VO₂, whose ions really pair."], "caution": "Some of these results are doubtful; see the notes after them.", "values": {"sites": {"Ge": {"Vzz_1e21_V_per_m2": 3.41, "asymmetry": 0.51, "isotope": "73Ge", "quadrupole_coupling_size_MHz": 16.1, "highest_NQR_line_MHz": 2.63}, "V": {"Vzz_1e21_V_per_m2": 7.84, "asymmetry": 0.49, "Vzz_axis": "at 70° to its shortest bond (to O)", "isotope": "51V", "quadrupole_coupling_size_MHz": 9.86, "highest_NQR_line_MHz": 2.06}, "O1": {"Vzz_1e21_V_per_m2": 7.7, "asymmetry": 0.82, "isotope": "17O", "quadrupole_coupling_size_MHz": 4.77, "highest_NQR_line_MHz": 1.3}, "O2": {"Vzz_1e21_V_per_m2": 12.4, "asymmetry": 0.52, "isotope": "17O", "quadrupole_coupling_size_MHz": 7.68, "highest_NQR_line_MHz": 2.2}, "O3": {"Vzz_1e21_V_per_m2": 9.59, "asymmetry": 0.22, "isotope": "17O", "quadrupole_coupling_size_MHz": 5.94, "highest_NQR_line_MHz": 1.76}}}, "structure": {"cell": {"a": 9.955, "b": 8.81, "c": 5.516, "beta": 110.53}, "sites": [["Ge", "8f", 0.2036, 0.088, 0.2658], ["V", "4e", 0, 0.3989, 0.25], ["O", "8f", 0.1067, 0.4307, 0.6153], ["O", "8f", 0.1327, 0.0221, 0.9511], ["O", "8f", 0.1455, 0.2762, 0.2422]], "relaxed_in": "r²SCAN+U (U = 1 eV on V)", "starting_structure": "a calculated one from the Alexandria database"}, "ground_state": {"method": "r²SCAN+U", "program": "dft", "energy_above_hull_meV_per_atom": 97, "magnetic_order": "ferromagnetic"}, "notes_on_the_results": {"notes": ["By Löwdin's projections, V's d orbitals hold 3.09 electrons, and dxy + dx²−y² − (dxz + dyz)/2 − dz² is +0.59, with z along the axis of Vzz. These counts move charge from anions to cations, so they compare only between sites with like neighbours, and to about 0.03 electron. A positive imbalance makes Vzz more positive, but uneven p orbitals, which aren't counted, often outweigh it.", "Where the asymmetry is near 1, Vzz's sign and axis say little.", "The remaining notes are on the crystal's structure and ground state.", "The crystal lies 97 meV per atom above another structure of this formula, one from our own calculations in space group P4_2/mnm.", "The electrons with a U may settle in several states, and this is the lowest that a search found in this cell."]}, "run_times": {"this_property": ["r²SCAN+U single point with electric field gradients (18 atoms, 240 k-points, spin-polarised): 24 s on 16 vCPUs (AMD EPYC).", "r²SCAN+U single point (18 atoms, 240 k-points, spin-polarised): 36 s on 16 vCPUs (AMD EPYC).", "Together these used 16 vCPU-minutes."]}}